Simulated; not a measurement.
{"formula": "BaIrTeO6", "space_group": "P312", "property": "Bader charges", "method": {"name": "r²SCAN, with Bader's analysis of the density", "program": "our DFT code", "known_error": "In our tests on over 100 crystals, our DFT code's and VASP's mean charges of an element differed by 0.01 e in the median, and by about 0.3 e at most, in perchlorates, where our DFT code's match a calculation with all the electrons."}, "notes": ["Sites are numbered by element in the order of the structure's list, and are given only where an element's atoms differ by 0.05 e or more.", "A range is over the atoms of one site, which the magnetic order or its distortion makes unlike.", "A Bader charge is not an oxidation state: in a salt it's usually smaller, and in an alloy it also counts how the atoms share the space.", "Our own script averages the atoms' charges, and gives any maximum of the density on a bond between two like atoms of a non-metal or metalloid to those atoms.", "The values leave out spin–orbit coupling.", "The remaining notes are on the crystal's structure and ground state.", "The magnetic orders were compared without spin–orbit coupling, which is strong on Ir, and can change which is lowest.", "r²SCAN can choose the wrong magnetic order, or give one to a crystal that really has none."], "caution": "The crystal's structure or ground state is in some doubt; see the notes after the results.", "values": {"mean_charges_e": {"Ba": 1.72, "Ir": 1.82, "Te": 3.27, "O": -1.13}, "charges_of_unlike_sites_e": {"O": {"from": -1.17, "to": -1.09}}, "mean_basin_volumes_Å3": {"Ba": 26.1, "Ir": 12.7, "Te": 9.2, "O": 15.2}}, "structure": {"cell": {"a": 5.282, "c": 5.788}, "sites": [["Ba", "1a", 0, 0, 0], ["Ir", "1d", "1/3", "2/3", 0.5], ["Te", "1f", "2/3", "1/3", 0.5], ["O", "6l", 0.3815, 0.0069, 0.6884]], "relaxed_in": "r²SCAN", "starting_structure": "a calculated one from the Alexandria database"}, "ground_state": {"method": "r²SCAN", "program": "our DFT code", "energy_above_hull_meV_per_atom": 25, "magnetic_order": "ferromagnetic", "kind_of_order_is_decided_in_this_method": false}, "notes_on_the_results": {"notes": ["The remaining notes are on the crystal's structure and ground state.", "The magnetic order is undecided, since an order that lay near or below parallel spins in rougher runs has no final run on this structure.", "A distortion to a lower symmetry strains the crystal by up to 0.9% and shifts atoms by up to 0.07 Å, which is averaged out in the structure that is given.", "Without a U, the gap in r²SCAN of a compound with moments on an open d shell can be several times too narrow."]}, "run_times": {"this_property": ["Our DFT code, r²SCAN single point with Bader charges (36 atoms, 75 k-points, spin-polarised): 1.8 min on 16 vCPUs (AMD EPYC)."]}}